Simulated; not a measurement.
{"series": "A metal's adatom takes a ligand from the terrace and desorbs (the metal and its face: Ru on Ru(0001); the atoms of that element that it already has: 2; its other ligands, which are O atoms: 0; the atoms of that element on the cell's terrace: 4)", "what_changes": "the element that it takes", "about": "These values are gathered from the members' own records, and the series may have further members that aren't given here. A pair of members is compared in the methods that have both. The methods disagree on it if two put it in opposite orders, each by more than any stated margin, and it's otherwise too close to tell if one is within that margin. Signs are counted likewise. A percentage is null where the mean size is within the margin. Agreement between methods doesn't show that they're right.", "quantities": [{"quantity": "the barrier to the ligand's uptake, from the lowest earlier minimum, in eV"}, {"quantity": "the reaction energy of the ligand's uptake, to the lowest adsorbed product found, in eV", "methods_and_checks": ["Plane-wave PAW DFT on slabs in the DFT code, with no zero-point terms. A learned potential proposed the structures, r²SCAN+rVV10 converged them, and any other method is a single point on those. This sort of step hasn't been checked against measurements. In a related check of 14 measured bonds of H, O, Cl and I atoms to metals, r²SCAN+rVV10 overbound by a mean 12% (28% in the four with a halogen), where RPBE erred by 5%. RPBE has no dispersion term, so can put a state that dispersion binds, as it does a large adsorbed molecule, far too high. The methods' agreement is therefore also counted without it."]}, {"quantity": "the desorption energy of the lowest adsorbed product found, in eV", "methods_and_checks": ["Plane-wave PAW DFT on slabs in the DFT code, with no zero-point terms. A learned potential proposed the structures, r²SCAN+rVV10 converged them, and any other method is a single point on those. This sort of step hasn't been checked against measurements. In a related check of 14 measured bonds of H, O, Cl and I atoms to metals, r²SCAN+rVV10 overbound by a mean 12% (28% in the four with a halogen), where RPBE erred by 5%. RPBE has no dispersion term, so can put a state that dispersion binds, as it does a large adsorbed molecule, far too high. The methods' agreement is therefore also counted without it."], "agreement": {"margin": 0.03, "all methods but RPBE": {"on_each_pair's_order": {"agree": 2, "disagree": 1}}, "all methods": {"on_each_pair's_order": {"agree": 2, "disagree": 1}}, "rev-vdW-DF2 against r²SCAN+rVV10": {"on_each_pair's_order": {"agree": 2, "disagree": 1}, "mean_difference": -0.283, "mean_absolute_difference_as_percent_of_the_mean_size": 6.0}, "RPBE against r²SCAN+rVV10": {"on_each_pair's_order": {"agree": 2, "disagree": 1}, "mean_difference": -1.92, "mean_absolute_difference_as_percent_of_the_mean_size": 38.6}}}, {"quantity": "the reaction energy, to the product in the gas, in eV", "methods_and_checks": ["Plane-wave PAW DFT on slabs in the DFT code, with no zero-point terms. A learned potential proposed the structures, r²SCAN+rVV10 converged them, and any other method is a single point on those. This sort of step hasn't been checked against measurements. In a related check of 14 measured bonds of H, O, Cl and I atoms to metals, r²SCAN+rVV10 overbound by a mean 12% (28% in the four with a halogen), where RPBE erred by 5%. RPBE has no dispersion term, so can put a state that dispersion binds, as it does a large adsorbed molecule, far too high. The methods' agreement is therefore also counted without it."], "agreement": {"margin": 0.03, "all methods but RPBE": {"on_each_pair's_order": {"agree": 3, "disagree": 0}}, "all methods": {"on_each_pair's_order": {"agree": 3, "disagree": 0}}, "rev-vdW-DF2 against r²SCAN+rVV10": {"on_each_pair's_order": {"agree": 3, "disagree": 0}, "mean_difference": -0.31, "mean_absolute_difference_as_percent_of_the_mean_size": 5.8}, "RPBE against r²SCAN+rVV10": {"on_each_pair's_order": {"agree": 3, "disagree": 0}, "mean_difference": -2.1, "mean_absolute_difference_as_percent_of_the_mean_size": 39.4}}}]}